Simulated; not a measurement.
{"property": "core-level binding energies and their shifts (XPS)", "surface": "bare hexagonal La₂O₃(0001)", "species": "HCOOH (formic acid), adsorbed whole. 2 of its O are each bonded to 2 La of the surface; its C is bonded to 1 O of the surface. Within the slab 1 La–O bond opened.", "structure_from": "r²SCAN+rVV10 in our DFT code relaxed it, after a search with a learned potential. It's the lowest structure found in which the adsorbate stays whole, but the search also met a lower product of a reaction. In that functional it lies at -1.11 eV from the clean slab and the free adsorbate.", "series": ["Core levels after adsorption of HCOOH on bare oxides, changing the oxide"], "slab": "The slab was cut from the bulk crystal, with 2 layers of five planes, of which the lowest is held. Its back is bare and relaxed. Here its cell has 56 O, 36 La, C and 2 H in all, on 1.20 nm², which makes 0.83 of the added species per nm².", "definition": "A binding energy is the energy that takes one electron out of that atom's core shell, with the other electrons relaxed and the nuclei held, as in the main line of an X-ray photoelectron spectrum (XPS). It counts from the clean face's vacuum level, with the substrate's own lines held where they are on the clean face, as spectra are aligned in practice. A measured spectrum counts from the sample's Fermi level, and so lies several eV lower, so it's the distances between the lines here, the substrate's included, that compare with one. A shift is this line less the other, so that a positive one is a higher binding energy. Its initial-state part is the change in the depth of the shell's Kohn–Sham level without a hole, and its final-state part is the rest, which is negative where the hole is better screened. Satellites, multiplets and vibrations are left out.", "method": "Plane-wave PAW DFT in VASP 6.6.1, in r²SCAN, HSE06 and PBEsol, all on that one structure, with a cutoff of 450 eV, real-space projectors, Gaussian smearing of 0.05 eV, the Γ point, and the Coulomb kernel cut off across the vacuum. The PAW files are O, La, C and H. Each energy is the difference of two self-consistent total energies, with and without the hole (ΔSCF). The hole is spherical and has no spin, and the rest of the core is frozen. The runs have no spin. The electron leaves the slab. Our own classical correction turns the thin slab, with a hole in every cell, into a thick solid with one hole. It treats the hole as a charge in a layered dielectric (after Komsa and Pasquarello, Phys. Rev. Lett. 110, 095505, 2013), whose permittivity is the slab's own answer to a field in r²SCAN. With a hole the bands' fillings are held, with few or no empty bands, so VASP's warnings of too few bands and of their order are expected. The energy is minimised until a step gains under 3 meV, or for at most 16 steps (twice, if those still gain over 30), in PBEsol from the ground state's orbitals, and then in each other functional from the last one's. That aims at the state which grows out of the ground state, though where the hole pulls an empty level down, electrons can drift into it. Charges are Bader's, from critic2, and count the hole's own. They're only a rough guide to a shift, since a hole makes its atom's basin swell, and the border between two atoms of one element moves easily. So a species' gain of Bader electrons overstates what the hole draws from the slab, most of all where its atom is bonded to the surface. A bond here is a distance within about 0.4 Å of the sum of two covalent radii.", "scale": "The calculation gives only differences, so each functional is made to match one measured line of each element, which no shift depends on: O 1s at 539.9 eV in H2O gas (as given by Ozaki et al., 2016); C 1s at 290.84 eV in CH4 gas (as given by Wang and Chong, 2025).", "known_errors": "Our lab check was on OH, water and small molecules on oxides, half of them on TiO₂. r²SCAN missed 14 measured shifts between two lines of one element in one sample by 0.30 eV on average, or 11% of their mean size (HSE06 by 0.31 eV and PBEsol by 0.29 eV), and by 1.1 at most, and had the right sign in 14 of the 14 of 0.2 eV or more. It missed 4 distances between lines of unlike elements by 0.34 eV on average, or 0.16% (HSE06 by 0.26 eV and PBEsol by 0.53 eV), and by 0.5 at most. That met our own marks. It had no case like this one, with such a species on this sort of substrate, so these values' errors may be larger. On the molecules by which we chose the PAW files, r²SCAN's shifts differed on average from those of all-electron PySCF, whose whole core relaxes, by 0.03 eV for O (2%; 8 molecules; 0.05 eV in the final-state part alone) and 0.05 eV for C (1%; 10 molecules; 0.03 eV in the final-state part alone). In tests on a few insulators and semiconductors, a line moved by 0.03 eV on average and 0.16 at most with the holes twice as far apart, at the same coverage (21 holes, in PBEsol); by 0.03 eV on average and 0.10 at most with a thicker slab (9 holes, in PBEsol); by 0.01 eV on average and 0.08 at most with a finer k-mesh (15 holes, in PBEsol); by 0.03 eV on average and 0.13 at most with a cutoff of 600 eV and exact projectors (9 holes, in r²SCAN). Between our thin slabs of one compound, the distance of the substrate's own lines from each other varies by up to about 0.4 eV (0.7 in SrTiO₃). No shift of a surface species from a free molecule was checked against measurements, and such a one also has the error of the face's vacuum level. The lines are for this coverage, and include the field of the species in the other cells. In three PBEsol tests outside metals, a quarter of the coverage moved a line by 0.14 to 0.37 eV, or 14 to 27% of the species' change to the vacuum level. A line also depends on its structure: bonds 0.02 Å shorter moved one molecule's Hf 4f by 0.22 eV.", "not_calculated": "La's line, which charge transfer splits in two.", "substrate": {"about": "Its own lines are of a hole on one atom near the clean slab's middle, which is only 5 Å under its outermost atoms, moved by their initial-state shifts to the mean of that element's atoms there.", "doubt": "The energy of the hole in O was slow to settle, so such a line, and the shifts from it, are less sure.", "binding_energy_eV": {"O 1s": {"r²SCAN": 533.14, "HSE06": 533.09, "PBEsol": 533.43}}, "electronic_permittivity_in_the_slab's_middle_in_r²SCAN": 4.4, "change_of_the_vacuum_level_from_the_clean_face's_in_r²SCAN_eV": -0.06}, "lines": [{"line": "O 1s", "atom": "O1", "which_is": "O in HCOOH, bonded to C, and to 2 La of the surface", "atoms_like_it_with_itself": 1, "bond_lengths_ang": {"C": [1.34], "surface La": [2.48, 2.54]}, "height_over_the_clean_face's_outermost_heavy_atom_ang": 0.9, "doubt": "Its energy was slow to settle, as La₂O₃'s is without a hole too, and so is a little less sure.", "binding_energy_eV": {"r²SCAN": 535.16, "HSE06": 535.14, "PBEsol": 535.28}, "shifts": [{"from": "the substrate's own line", "eV": {"r²SCAN": 2.02, "HSE06": 2.05, "PBEsol": 1.85}, "initial-state_part_in_r²SCAN_eV": 0.77, "final-state_part_in_r²SCAN_eV": 1.25}, {"from": "free HCOOH's O bonded to C", "eV": {"HSE06": -3.73, "PBEsol": -3.68}, "initial-state_part_in_r²SCAN_eV": -1.4, "final-state_part_in_r²SCAN_eV": -2.32}], "in_r²SCAN": {"bader_charge_without_and_with_the_hole_e": [-1.31, -0.76], "species'_gain_of_bader_electrons_with_the_hole": 0.31, "correction_for_the_hole's_images_already_included_eV": 2.93}}, {"line": "C 1s", "atom": "C2", "which_is": "C in HCOOH, bonded to H and 2 O, and to O of the surface", "atoms_like_it_with_itself": 1, "bond_lengths_ang": {"H": [1.1], "O": [1.34, 1.58], "surface O": [1.34]}, "height_over_the_clean_face's_outermost_heavy_atom_ang": 1.5, "doubt": "Its energy was slow to settle, as La₂O₃'s is without a hole too, and so is a little less sure.", "binding_energy_eV": {"r²SCAN": 293.15, "HSE06": 293.35, "PBEsol": 293.03}, "shifts": [{"from": "free HCOOH's C bonded to H and 2 O", "eV": {"r²SCAN": -2.58, "HSE06": -2.57, "PBEsol": -2.56}, "initial-state_part_in_r²SCAN_eV": -0.33, "final-state_part_in_r²SCAN_eV": -2.25}], "in_r²SCAN": {"bader_charge_without_and_with_the_hole_e": [1.62, 0.41], "species'_gain_of_bader_electrons_with_the_hole": 0.82, "correction_for_the_hole's_images_already_included_eV": 3.01}}, {"line": "O 1s", "atom": "O3", "which_is": "O in HCOOH, bonded to H and C, and to 2 La of the surface", "atoms_like_it_with_itself": 1, "bond_lengths_ang": {"H": [0.96], "C": [1.58], "surface La": [2.69, 2.7]}, "height_over_the_clean_face's_outermost_heavy_atom_ang": 1.2, "doubt": "Its energy was slow to settle, as La₂O₃'s is without a hole too, and so is a little less sure.", "binding_energy_eV": {"r²SCAN": 537.0, "HSE06": 537.01, "PBEsol": 537.03}, "shifts": [{"from": "the substrate's own line", "eV": {"r²SCAN": 3.86, "HSE06": 3.92, "PBEsol": 3.61}, "initial-state_part_in_r²SCAN_eV": 2.36, "final-state_part_in_r²SCAN_eV": 1.5}, {"from": "free HCOOH's O bonded to H and C", "eV": {"r²SCAN": -3.76, "HSE06": -3.74, "PBEsol": -3.73}, "initial-state_part_in_r²SCAN_eV": -1.43, "final-state_part_in_r²SCAN_eV": -2.33}], "in_r²SCAN": {"bader_charge_without_and_with_the_hole_e": [-1.19, null], "species'_gain_of_bader_electrons_with_the_hole": 0.26, "correction_for_the_hole's_images_already_included_eV": 2.97}}, {"line": "O 1s", "atom": "O4", "which_is": "surface O bonded to 2 La, and to C of the species", "atoms_like_it_with_itself": 1, "bond_lengths_ang": {"La": [2.47, 2.52], "species C": [1.34]}, "height_over_the_clean_face's_outermost_heavy_atom_ang": 0.9, "doubt": "Its energy was slow to settle, as La₂O₃'s is without a hole too, and so is a little less sure.", "binding_energy_eV": {"r²SCAN": 535.17, "HSE06": 535.16, "PBEsol": 535.29}, "shifts": [{"from": "the substrate's own line", "eV": {"r²SCAN": 2.03, "HSE06": 2.07, "PBEsol": 1.87}, "initial-state_part_in_r²SCAN_eV": 0.8, "final-state_part_in_r²SCAN_eV": 1.23}], "in_r²SCAN": {"bader_charge_without_and_with_the_hole_e": [-1.31, -0.76], "correction_for_the_hole's_images_already_included_eV": 2.91}}], "agreement_of_the_functionals": {"shifts_whose_sign_they_agree_on": 6, "shifts_whose_sign_they_disagree_on": 0, "their_mean_span": "0.13 eV, or 4% of the shifts' mean size"}, "clean_face's_top_atoms'_binding_energies_in_r²SCAN_eV": ["O bonded to 3 La, 0.0 Å deep: 533.11", "O bonded to 6 La, 2.1 Å deep: 532.89"], "structure": {"about": "In Å, with z along the outward normal. The atoms with lines are numbered, and the rest of the species and the slab's nearest atoms follow.", "cell_ang": [[11.786, 0.0, 0.0], [-5.893, 10.207, 0.0], [0.0, 0.0, 23.0]], "atoms": ["O1 0.00 0.00 0.00", "C2 0.16 1.21 0.55", "O3 -1.17 1.99 0.25", "O4 1.12 1.94 -0.05", "H -1.67 2.14 1.06", "H 0.22 1.21 1.65", "La 0.05 3.65 -1.48", "La -1.98 0.09 -1.48", "La 2.07 0.10 -1.47", "O -3.92 1.28 -0.91", "O -1.95 4.73 -0.94", "O 1.94 2.36 -3.00", "O 2.05 4.75 -0.99", "O -1.94 -2.19 -1.02", "O 0.08 -0.87 -2.99", "O 2.06 -2.18 -0.96", "O 4.05 1.26 -0.98", "O -1.71 2.29 -2.89", "La 3.98 3.54 -1.47", "La -3.89 3.54 -1.49", "La 0.07 -3.27 -1.47"]}, "run_times": ["the ground state of a slab in VASP, in PBEsol and then r²SCAN and then HSE06, with its answer to a field (95 atoms): 5,560 s on 16 vCPUs (AMD EPYC).", "a core hole of a slab in VASP, in PBEsol and then r²SCAN and then HSE06, 4 runs (95 atoms): 1,479 to 3,182 s each on 16 vCPUs (AMD EPYC, Intel Xeon)."]}